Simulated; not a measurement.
{"material": "amorphous SiO₂/largely crystalline HfO₂ with an oxide layer of 75% Ti and 25% Y", "family": "dipole layers between amorphous silica and largely crystalline hafnia", "design": {"dopant": "Ti", "codopant": "Y", "share": 25}, "added_cations_1e14_per_cm2": {"Ti": 5.44, "Y": 1.81}, "method": "Learned potentials made this structure. NEP89 quenched the two films, and PET-MAD relaxed them, and then, with every mass set to 25 u, melted the middle of the stack at 5000 K, held it at 3200 K for 4.5 ps, cooled it to 1400 K in 9 ps and then to 100 K, and relaxed it. r²SCAN at 500 eV (PAW, Γ point, dipole correction) then relaxed it for up to 12 steps, towards 0.12 eV/Å. Atoms tagged 0 stayed where the potentials put them, and those tagged 2 moved as one body. The undoped stacks' and crystalline oxides' values were calculated beforehand in the DFT code, with the same PAW files. A threshold shift is the vacuum step of a blank, which is the same stack with a layer of HfO₂, less this stack's.", "check_against_measurements": "This method missed its check: for six elements, differences between mean shifts were 0.32 V off, where 0.25 was allowed and predicting no change gives 0.44. That supports a large change's direction, and not its size. The other quantities are unchecked. Measured with Ti alone, in other stacks: about +0.25 V for 1 nm of its oxide (Maeng et al., Applied Physics Letters 96, 082905, 2010). Measured with Y alone, in other stacks: −0.14 V for 0.1 nm of its oxide, and −0.22 V for 0.7 nm (Zheng et al., IEEE Transactions on Electron Devices, 2022).", "limits": "There is no silicon channel, gate metal or fixed charge, and the layer was put at the interface by hand. The potentials have no explicit long-range electrostatics. PET-MAD's energies favour large dipoles more than r²SCAN's do, so it probably exaggerates differences between layers. The slab's free faces can set its gap. The melt's height is fixed by an assumed volume for each oxide, which the added thickness mostly repeats.", "note": "This is one small glass. Its step scatters from glass to glass by 0.6 to 1.2 V, depending on the layer, so only the mean of many is a prediction. A state's shares are as the DFT code divides it among the atoms, and another division would give other shares.", "zero_of_the_shifts": "The blank only adds HfO₂ to HfO₂, which should shift nothing, yet its vacuum step lies 0.26 ± 0.05 V from that of the stack with no layer, for an unknown cause. So the zero of these shifts is unsure by about that much, and those from the blank were mostly more negative than the measured ones. This layer's mean shift is negative from the blank and positive from the stack with no layer, so the calculation doesn't show which way it moves a threshold.", "threshold_shift_of_all_cells_V": {"mean": -0.105, "standard_error": 0.063, "cells": 127, "mean_from_the_stack_with_no_layer": 0.158}, "r2SCAN": {"vacuum_step_hafnia_less_silica_eV": -0.681, "slab_gap_eV": 2.774, "highest_filled_state_shares": {"O": 0.95, "Si": 0.0, "Hf": 0.05, "Ti": 0.0, "Y": 0.0}, "lowest_empty_state_shares": {"O": 0.19, "Si": 0.01, "Hf": 0.02, "Ti": 0.78, "Y": 0.01}, "threshold_shift_V": -0.945, "largest_force_left_eV_per_angstrom": 0.092, "dopants": {"Ti": {"effective_coordination_number": 4.09, "oxygen_bond_angstrom": 1.849, "share_of_its_oxygens_on_Si": 0.43, "share_of_its_oxygens_on_Hf": 0.52}, "Y": {"effective_coordination_number": 6.53, "oxygen_bond_angstrom": 2.333, "share_of_its_oxygens_on_Si": 0.29, "share_of_its_oxygens_on_Hf": 0.79}}, "Si_O_Si_bridges": 39, "oxygens_on_one_Si": 18, "O_O_bonds": 0}, "structure_from_the_learned_potentials": {"cell_angstrom": [10.5, 10.5, 29.0], "elements": "O Si O O O O O O O O O O O Si Si Si O O Si Si O O O O Si Si O Si Si O Si O Si O O O O Si O Si Si O O O Si O O O O O Si O O O O O O O Si O Si O Si O O Si Si Si Si O O O O Hf O O O Hf O O O Hf O O Hf O O Hf Hf O O Hf O O O O Hf O O O O Hf Hf O Hf O Hf Hf O Hf O O O Hf O O Hf O O Hf O O O Hf Hf O Hf O O O O Hf Hf O O Hf O O O O O Hf O O O O O O O O O Ti O Ti O O O Ti Ti O O Ti Y O Y O Ti", "tags": "10011000111011110011001000001110011011000111110101101001111000011100110012112122211122112221111112212122222121121222112122112111221221122111222111111111111111111111111", "positions_angstrom": [[3.133, 0.916, 12.303], [8.002, 7.991, 6.049], [7.133, 3.147, 7.42], [7.909, 6.565, 9.408], [3.457, 6.099, 11.225], [8.863, 3.274, 5.512], [6.727, 7.056, 5.662], [1.797, 2.548, 8.499], [1.837, 10.093, 18.216], [9.38, 9.119, 14.629], [4.887, 7.492, 13.192], [3.029, 1.208, 6.585], [1.026, 6.091, 10.372], [8.228, 8.118, 14.036], [10.157, 0.821, 11.618], [5.512, 5.891, 17.076], [7.755, 9.486, 5.387], [6.931, 1.698, 5.163], [7.028, 4.81, 11.744], [4.573, 0.14, 12.164], [6.109, 5.636, 7.795], [7.339, 0.576, 7.523], [10.412, 3.649, 10.229], [2.779, 5.827, 8.4], [5.842, 5.8, 6.208], [6.678, 1.872, 8.29], [9.803, 2.257, 7.968], [6.895, 0.259, 5.965], [4.249, 8.81, 9.49], [3.869, 2.227, 20.082], [3.535, 6.65, 12.771], [10.271, 7.116, 8.18], [10.006, 3.238, 6.649], [2.814, 8.072, 9.662], [7.284, 3.236, 11.932], [5.298, 10.439, 5.967], [8.521, 5.423, 11.649], [7.198, 1.764, 11.379], [10.113, 4.796, 7.095], [2.876, 5.554, 6.801], [8.895, 7.682, 8.838], [7.156, 1.867, 9.786], [10.229, 2.323, 15.364], [4.508, 9.666, 10.868], [9.424, 8.472, 11.639], [5.859, 1.082, 11.933], [8.03, 8.326, 7.634], [6.109, 5.216, 10.45], [1.516, 6.285, 6.216], [6.915, 8.569, 14.851], [1.971, 1.118, 13.405], [4.183, 9.732, 8.132], [8.571, 1.019, 11.807], [0.881, 2.665, 6.0], [4.234, 6.1, 6.077], [9.265, 8.654, 10.058], [4.773, 10.136, 13.719], [3.643, 7.919, 15.706], [2.511, 6.484, 9.896], [3.01, 3.944, 6.607], [10.464, 6.344, 6.756], [6.355, 4.455, 5.393], [4.367, 0.51, 7.17], [2.219, 2.345, 14.465], [0.188, 1.076, 10.122], [6.32, 6.295, 9.252], [2.219, 2.569, 6.919], [7.271, 3.165, 5.807], [0.325, 2.434, 9.232], [5.412, 7.651, 9.379], [9.401, 7.14, 5.75], [5.075, 1.674, 8.073], [7.376, 7.241, 20.105], [9.19, 10.122, 23.409], [6.118, 5.098, 13.055], [9.289, 9.43, 19.269], [5.689, 8.659, 22.016], [9.209, 7.49, 19.254], [2.19, 0.882, 21.829], [2.19, 3.407, 22.017], [7.44, 0.916, 23.785], [0.752, 8.456, 13.891], [8.631, 6.619, 14.432], [2.46, 7.456, 17.933], [7.439, 7.54, 22.306], [3.938, 6.166, 23.777], [6.148, 5.929, 15.611], [3.7, 9.196, 17.571], [2.19, 10.124, 23.41], [3.941, 8.974, 23.837], [9.188, 0.876, 21.826], [5.545, 6.371, 19.758], [9.988, 5.686, 18.176], [9.353, 2.87, 18.328], [3.879, 7.433, 20.222], [9.553, 0.661, 17.281], [5.727, 1.107, 19.602], [3.94, 0.916, 23.78], [2.19, 8.657, 22.018], [0.859, 4.842, 15.679], [5.69, 6.133, 21.824], [2.171, 6.281, 19.706], [3.94, 2.291, 22.31], [9.19, 3.402, 22.021], [5.69, 4.875, 23.406], [7.437, 3.726, 23.836], [3.938, 7.542, 22.307], [3.68, 3.622, 18.382], [7.439, 8.974, 23.832], [2.37, 6.316, 16.306], [5.224, 7.309, 17.853], [0.441, 3.723, 23.836], [0.832, 4.565, 20.161], [5.691, 10.125, 23.409], [9.191, 8.653, 22.018], [0.437, 6.164, 23.786], [9.06, 0.93, 19.446], [8.57, 4.233, 16.126], [9.193, 6.126, 21.825], [2.269, 0.899, 19.654], [2.184, 6.13, 21.827], [3.94, 3.725, 23.835], [0.427, 1.576, 20.116], [5.216, 1.303, 16.03], [0.439, 7.537, 22.311], [5.506, 9.751, 16.465], [9.444, 6.033, 16.147], [8.62, 7.573, 17.253], [0.44, 8.973, 23.837], [7.439, 6.167, 23.777], [7.447, 2.034, 20.225], [2.189, 4.874, 23.409], [7.438, 2.289, 22.311], [0.535, 7.396, 20.167], [2.028, 4.975, 17.982], [0.44, 2.288, 22.31], [5.69, 3.408, 22.015], [7.101, 0.139, 18.617], [6.119, 5.027, 18.302], [4.213, 10.226, 19.259], [5.692, 0.882, 21.828], [9.19, 4.874, 23.409], [0.438, 0.914, 23.781], [7.286, 1.414, 16.048], [2.006, 2.415, 18.146], [3.922, 4.966, 19.777], [8.006, 8.458, 12.435], [10.316, 7.346, 12.36], [5.131, 2.215, 17.824], [5.096, 2.981, 14.878], [0.749, 7.329, 15.555], [5.155, 4.733, 14.513], [3.47, 5.466, 13.96], [0.341, 4.071, 18.623], [1.553, 10.321, 14.311], [2.353, 7.69, 13.066], [3.386, 0.435, 16.38], [10.312, 5.127, 11.358], [8.752, 2.469, 16.548], [4.115, 5.027, 16.67], [0.603, 1.646, 12.653], [0.763, 3.538, 14.436], [7.874, 9.681, 16.791], [0.404, 4.44, 12.916], [1.206, 0.863, 16.484], [10.399, 9.758, 12.054], [5.071, 8.575, 14.651]]}, "structure_after_r2SCAN": {"cell_angstrom": [10.5, 10.5, 29.0], "elements": "O Si O O O O O O O O O O O Si Si Si O O Si Si O O O O Si Si O Si Si O Si O Si O O O O Si O Si Si O O O Si O O O O O Si O O O O O O O Si O Si O Si O O Si Si Si Si O O O O Hf O O O Hf O O O Hf O O Hf O O Hf Hf O O Hf O O O O Hf O O O O Hf Hf O Hf O Hf Hf O Hf O O O Hf O O Hf O O Hf O O O Hf Hf O Hf O O O O Hf Hf O O Hf O O O O O Hf O O O O O O O O O Ti O Ti O O O Ti Ti O O Ti Y O Y O Ti", "tags": "10011000111011110011001000001110011011000111110101101001111000011100110012112122211122112221111112212122222121121222112122112111221221122111222111111111111111111111111", "positions_angstrom": [[3.233, 0.894, 12.228], [8.002, 7.991, 6.049], [7.133, 3.147, 7.42], [7.922, 6.567, 9.41], [3.524, 6.04, 11.18], [8.863, 3.274, 5.512], [6.727, 7.056, 5.662], [1.797, 2.548, 8.499], [1.939, 10.006, 18.074], [9.457, 9.043, 14.558], [4.962, 7.505, 13.078], [3.029, 1.208, 6.585], [1.066, 6.076, 10.355], [8.307, 8.042, 13.958], [10.223, 0.796, 11.568], [5.676, 5.796, 16.926], [7.755, 9.486, 5.387], [6.931, 1.698, 5.163], [7.074, 4.787, 11.704], [4.677, 0.132, 12.122], [6.109, 5.636, 7.795], [7.339, 0.576, 7.523], [10.415, 3.611, 10.224], [2.779, 5.827, 8.4], [5.842, 5.8, 6.208], [6.678, 1.872, 8.29], [9.803, 2.257, 7.968], [6.895, 0.259, 5.965], [4.281, 8.797, 9.48], [3.975, 2.197, 19.89], [3.619, 6.641, 12.708], [10.271, 7.116, 8.18], [10.006, 3.238, 6.649], [2.846, 8.066, 9.676], [7.376, 3.229, 11.953], [5.298, 10.439, 5.967], [8.551, 5.43, 11.61], [7.283, 1.776, 11.354], [10.113, 4.796, 7.095], [2.876, 5.554, 6.801], [8.895, 7.682, 8.838], [7.22, 1.909, 9.764], [10.316, 2.174, 15.182], [4.595, 9.642, 10.845], [9.47, 8.472, 11.583], [5.942, 1.082, 11.868], [8.03, 8.326, 7.634], [6.158, 5.145, 10.395], [1.516, 6.285, 6.216], [7.003, 8.448, 14.799], [2.064, 1.077, 13.316], [4.183, 9.732, 8.132], [8.647, 1.019, 11.78], [0.881, 2.665, 6.0], [4.234, 6.1, 6.077], [9.272, 8.694, 10.014], [4.908, 10.165, 13.681], [3.746, 7.871, 15.556], [2.549, 6.474, 9.894], [3.01, 3.944, 6.607], [10.464, 6.344, 6.756], [6.355, 4.455, 5.393], [4.367, 0.51, 7.17], [2.312, 2.299, 14.378], [0.226, 1.027, 10.063], [6.338, 6.277, 9.249], [2.219, 2.569, 6.919], [7.271, 3.165, 5.807], [0.331, 2.414, 9.22], [5.434, 7.632, 9.369], [9.401, 7.14, 5.75], [5.075, 1.674, 8.073], [7.483, 7.222, 19.92], [9.307, 10.084, 23.208], [6.112, 5.102, 12.959], [9.366, 9.357, 19.037], [5.807, 8.62, 21.814], [9.322, 7.417, 19.089], [2.307, 0.843, 21.628], [2.308, 3.368, 21.816], [7.558, 0.877, 23.584], [0.826, 8.4, 13.789], [8.743, 6.541, 14.292], [2.578, 7.37, 17.743], [7.556, 7.501, 22.104], [4.056, 6.128, 23.575], [6.334, 5.778, 15.475], [3.811, 9.119, 17.452], [2.308, 10.085, 23.209], [4.059, 8.936, 23.635], [9.305, 0.837, 21.625], [5.67, 6.322, 19.58], [10.128, 5.606, 18.008], [9.45, 2.801, 18.138], [3.998, 7.398, 20.008], [9.66, 0.599, 17.127], [5.846, 1.076, 19.415], [4.058, 0.878, 23.579], [2.308, 8.618, 21.817], [0.967, 4.725, 15.574], [5.808, 6.094, 21.623], [2.291, 6.222, 19.507], [4.057, 2.253, 22.108], [9.307, 3.363, 21.819], [5.808, 4.837, 23.204], [7.554, 3.687, 23.634], [4.056, 7.504, 22.106], [3.8, 3.551, 18.215], [7.556, 8.935, 23.631], [2.502, 6.218, 16.121], [5.351, 7.222, 17.661], [0.559, 3.684, 23.634], [0.95, 4.462, 19.969], [5.808, 10.086, 23.208], [9.309, 8.614, 21.816], [0.555, 6.126, 23.584], [9.164, 0.882, 19.28], [8.731, 4.126, 15.917], [9.311, 6.087, 21.623], [2.383, 0.842, 19.476], [2.302, 6.092, 21.625], [4.058, 3.687, 23.634], [0.538, 1.524, 19.909], [5.317, 1.199, 15.852], [0.557, 7.498, 22.109], [5.607, 9.674, 16.36], [9.558, 5.949, 16.001], [8.712, 7.459, 17.105], [0.558, 8.934, 23.636], [7.557, 6.128, 23.576], [7.559, 2.012, 20.024], [2.307, 4.836, 23.207], [7.556, 2.25, 22.11], [0.663, 7.339, 19.966], [2.162, 4.894, 17.795], [0.558, 2.249, 22.108], [5.807, 3.37, 21.814], [7.207, 0.089, 18.462], [6.285, 4.956, 18.16], [4.323, 10.196, 19.093], [5.81, 0.844, 21.627], [9.308, 4.835, 23.208], [0.555, 0.875, 23.58], [7.386, 1.306, 15.859], [2.125, 2.33, 17.949], [4.043, 4.922, 19.581], [8.058, 8.447, 12.377], [10.364, 7.327, 12.265], [5.245, 2.154, 17.626], [5.166, 2.898, 14.719], [0.855, 7.216, 15.407], [5.209, 4.657, 14.436], [3.518, 5.494, 13.933], [0.466, 3.979, 18.427], [1.639, 10.269, 14.194], [2.422, 7.681, 12.933], [3.49, 0.351, 16.238], [10.342, 5.113, 11.322], [8.847, 2.359, 16.368], [4.274, 4.943, 16.502], [0.71, 1.627, 12.558], [0.818, 3.453, 14.333], [8.013, 9.582, 16.689], [0.48, 4.428, 12.847], [1.319, 0.788, 16.36], [10.459, 9.74, 12.006], [5.172, 8.548, 14.57]]}, "run_times": ["melt and quench of 2 cells with the learned potential PET-MAD, 64 runs (167 atoms): 3,027 to 7,310 s each on 4 vCPUs (AMD EPYC, Intel Xeon).", "r²SCAN relaxation, 128 runs (167 atoms): 113 to 884 s each on 16 vCPUs (AMD EPYC, Intel Xeon).", "HSE06 single point, 4 runs (167 atoms): 478 to 940 s each on 16 vCPUs (AMD EPYC, Intel Xeon)."]}